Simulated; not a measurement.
{"formula": "SrAuZn2Si", "space_group": "I4mm", "property": "plasma frequency and Fermi velocity", "method": {"name": "r²SCAN", "program": "The DFT code and BoltzTraP2 26.3.1", "known_error": "In our tests on 28 metals, its plasma frequencies missed the measured ones by 13% in the median and were mostly too high, most of all in the magnets Fe and FeSn, at 1.7 and 2.6 times the measured."}, "notes": ["BoltzTraP2 interpolated the bands from 187 irreducible k-points. The sums over the Fermi surface are at 300 K, without spin–orbit coupling. The plasma frequency is Drude's, unscreened. All electrons are taken to have one mean free path λ, which isn't calculated. Correlations that make electrons heavier are left out."], "structure": {"cell": {"a": 4.265, "c": 10.922}, "sites": [["Sr", "2a", 0, 0, 0], ["Au", "2a", 0, 0, 0.3876], ["Zn", "4b", 0, 0.5, 0.2416], ["Si", "2a", 0, 0, 0.6177]], "relaxed_in": "r²SCAN", "starting_structure": "a calculated one from the Open Quantum Materials Database"}, "values": {"plasma_frequency_eV": 5.54, "rms_fermi_velocity_1e5_m_per_s": 8.99, "resistivity_times_mean_free_path_1e-16_ohm_m2": 14.9, "lowest_plasma_frequency_eV": 4.9, "highest_plasma_frequency_eV": 6.62, "resistivity_times_mean_free_path_along_best_axis_1e-16_ohm_m2": 12.2, "resistivity_times_mean_free_path_along_worst_axis_1e-16_ohm_m2": 16.8}, "ground_state": {"method": "r²SCAN", "program": "dft", "energy_above_hull_meV_per_atom": 2, "magnetic_order": "none"}, "notes_on_the_results": {"notes": ["The plasma frequency is 4.90 eV in the ab plane and 6.62 along c, with a root mean square of 5.54. On their own k-mesh, these sums have 0.29 states per eV and atom at the Fermi level.", "The resistivity times λ is 16.8 × 10⁻¹⁶ Ω m² in the ab plane and 12.2 along c, with a harmonic mean of 14.9."]}, "run_times": {"this_property": ["r²SCAN single point with band energies, 3 runs (5 atoms, 512 k-points): from 19 s (bands at 89 k-points) to 31 s (bands at 320 k-points) on 4 vCPUs (AMD EPYC), summing to 76 s.", "BoltzTraP2, band interpolation and Boltzmann transport, 2 runs (5 atoms, 3 bands): 7 s (89 irreducible k-points) and 7 s (187 irreducible k-points) on 4 vCPUs (AMD EPYC).", "Together these used 6.0 vCPU-minutes."]}}